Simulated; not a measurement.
{"formula": "NaTiSnCl6", "space_group": "C2/c", "property": "electric field gradients and quadrupole couplings", "method": {"name": "r²SCAN+U+rVV10 (U = 1.4 eV on Ti)", "program": "dft", "known_error": "In our tests on 74 crystals, none a known magnet or with a U, 83 quadrupole couplings lay typically 10% from the measured ones, but small ones can be far off, and in four salts with nearly degenerate d orbitals Fe's Mössbauer splittings were mostly 1.6 to 3 times too large."}, "notes": ["The gradients are for atoms at rest. Vzz is the tensor's principal value of largest size. A coupling is the size of eQVzz/h, for the isotope's tabulated quadrupole moment Q (Stone, IAEA, INDC(NDS)-0833, 2021). A site's number counts its element's sites in the structure's order.", "Spin–orbit coupling is left out, which can move the gradients at and beside Sn. In our tests it moved some heavy elements' by next to nothing, and Bi's in Bi₂Se₃ by over half.", "The gradients are those of the magnetic state, whose order, uneven filling of the orbitals or slight distortion can give a site a gradient or an asymmetry that the structure's symmetry forbids. Where it makes a site's atoms differ, the largest is given. An NQR line leaves out the hyperfine field of that order, which would split it.", "The remaining notes are on the crystal's structure and ground state.", "The crystal's structure is within 0.1 Å of space group P-31c.", "In our tests on five chlorides and bromides, the gap in r²SCAN with a U was up to 1.5 eV too narrow.", "r²SCAN+U+rVV10 can choose the wrong magnetic order, or give one to a crystal that really has none.", "A U can give moments to a compound with one d electron that really has none, as it does the metal SrVO₃, and VO₂, whose ions really pair.", "With a U, an order of the d orbitals can distort a crystal far more than it really does."], "caution": "The crystal's structure or ground state is in some doubt; see the notes after the results.", "values": {"sites": {"Na": {"Vzz_1e21_V_per_m2": 0.21, "asymmetry": 0.04, "isotope": "23Na", "quadrupole_coupling_size_MHz": 0.525, "highest_NQR_line_MHz": 0.263}, "Ti": {"Vzz_1e21_V_per_m2": 8.8, "asymmetry": 0.08, "isotope": "49Ti", "quadrupole_coupling_size_MHz": 52.6, "highest_NQR_line_MHz": 11.3}, "Sn": {"Vzz_1e21_V_per_m2": -1.76, "asymmetry": 0.2}, "Cl1": {"Vzz_1e21_V_per_m2": 9.49, "asymmetry": 0.67, "Vzz_axis": "at 20° to its shortest bond (to Ti)", "isotope": "35Cl", "quadrupole_coupling_size_MHz": 18.8, "highest_NQR_line_MHz": 10.1}, "Cl2": {"Vzz_1e21_V_per_m2": 9.56, "asymmetry": 0.5, "Vzz_axis": "at 21° to its shortest bond (to Ti)", "isotope": "35Cl", "quadrupole_coupling_size_MHz": 18.9, "highest_NQR_line_MHz": 9.83}, "Cl3": {"Vzz_1e21_V_per_m2": 9.43, "asymmetry": 0.47, "Vzz_axis": "at 20° to its shortest bond (to Ti)", "isotope": "35Cl", "quadrupole_coupling_size_MHz": 18.6, "highest_NQR_line_MHz": 9.65}}}, "structure": {"cell": {"a": 6.699, "b": 11.525, "c": 11.831, "beta": 90.05}, "sites": [["Na", "4e", 0, 0.3333, 0.25], ["Ti", "4e", 0, 0.6666, 0.25], ["Sn", "4a", 0, 0, 0], ["Cl", "8f", 0.1439, 0.4833, 0.8704], ["Cl", "8f", 0.1544, 0.1866, 0.8695], ["Cl", "8f", 0.2002, 0.1696, 0.3695]], "relaxed_in": "r²SCAN+U+rVV10 (U = 1.4 eV on Ti)", "starting_structure": "a calculated one from the Alexandria database"}, "ground_state": {"method": "r²SCAN+U+rVV10", "program": "dft", "energy_above_hull_meV_per_atom": 36, "magnetic_order": "antiferromagnetic", "kind_of_order_is_decided_in_this_method": false}, "notes_on_the_results": {"notes": ["By Löwdin's projections, Cl1's p orbital along the axis of Vzz holds 1.72 electrons, and the two across it 1.90 each on average; Cl2's p orbital along the axis of Vzz holds 1.72 electrons, and the two across it 1.90 each on average; Cl3's p orbital along the axis of Vzz holds 1.73 electrons, and the two across it 1.90 each on average. These counts move charge from anions to cations, so they compare only between sites with like neighbours, and to about 0.03 electron. In our tests an imbalance of under 0.2 electron followed the gradient poorly.", "The remaining notes are on the crystal's structure and ground state.", "The crystal's relaxation began in space group P-31c with 18 atoms in the primitive cell, and didn't keep that symmetry.", "The magnetic order is undecided, since the lowest states are too close to rank with confidence.", "The gap depends on the order: in r²SCAN+U+rVV10 and on the same k-points, another state, with a net moment of 1.0 μB per formula unit, has a gap that is 0.28 eV narrower.", "The electrons with a U may settle in several states, and this is the lowest that a search found in this cell."]}, "run_times": {"this_property": ["r²SCAN+U+rVV10 single point with electric field gradients (18 atoms, 108 k-points, spin-polarised): 99 s on 16 vCPUs (Intel Xeon).", "r²SCAN+U+rVV10 single point (18 atoms, 108 k-points, spin-polarised): 1.9 min on 16 vCPUs (Intel Xeon).", "Together these used 57 vCPU-minutes."]}}